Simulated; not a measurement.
{"formula": "Ca8PtN4", "space_group": "F-43m", "property": "band gap", "method": {"name": "HSE06, without phonons or spin–orbit coupling, but for the values that name the coupling", "program": "dft", "known_error": "In our tests on nine compounds of Pd, Pt or Ir without moments, none an oxide, fluoride or chloride, HSE06 missed the measured gap by 0.3 eV on average, either way."}, "notes": ["HSE06's band edges were sought on its k-mesh, at points where the ground state's bands lie at or near their edges, and where its own levels pointed to a narrower gap. So a place that symmetry doesn't fix is usually taken from those bands, and is only rough.", "The change that spin–orbit coupling makes to the gap is from HSE06 made self-consistent with it.", "Coordinates of k are in the reciprocal axes of the conventional cell."], "values": {"band_gap_eV": 0.77, "gap_type": "indirect", "valence_top_at": "Γ", "conduction_bottom_at": "near k = (0.67, 0.67, 0.02)", "least_direct_gap_eV": 0.88, "least_direct_gap_at": "Γ", "band_gap_with_spin_orbit_eV": 0.63, "least_direct_gap_with_spin_orbit_eV": 0.66}, "structure": {"cell": {"a": 10.546}, "sites": [["Ca", "16e", 0.1454, 0.1454, 0.1454], ["Ca", "16e", 0.608, 0.608, 0.608], ["Pt", "4a", 0, 0, 0], ["N", "16e", 0.3765, 0.3765, 0.3765]], "relaxed_in": "r²SCAN", "starting_structure": "a calculated one from the Alexandria database"}, "ground_state": {"method": "r²SCAN", "program": "dft", "energy_above_hull_meV_per_atom": 88, "band_gap_eV": 0.65, "band_gap_with_spin_orbit_eV": 0.46, "magnetic_order": "none"}, "run_times": {"this_property": ["HSE06 single point with band energies, 2 runs (13 atoms): 11 s (16 k-points, bands at 1 k-point) and 34 s (4×4×4 k-mesh, bands at 2 k-points) on 16 vCPUs (AMD EPYC).", "HSE06 single point (13 atoms, 4×4×4 k-mesh): 22 s on 16 vCPUs (AMD EPYC).", "HSE06+SOC single point with band energies (13 atoms, 16 k-points, bands at 1 k-point): 54 s on 16 vCPUs (Intel Xeon).", "Together these used 32 vCPU-minutes."]}}